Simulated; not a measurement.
{"formula": "Sc4RhPdGa2", "space_group": "R-3m", "property": "plasma frequency and Fermi velocity", "method": {"name": "r²SCAN", "program": "The DFT code and BoltzTraP2 26.3.1", "known_error": "In our tests on 28 metals, its plasma frequencies missed the measured ones by 13% in the median and were mostly too high, most of all in the magnets Fe and FeSn, at 1.7 and 2.6 times the measured."}, "notes": ["BoltzTraP2 interpolated the bands from 396 irreducible k-points. The sums over the Fermi surface are at 300 K, without spin–orbit coupling. The plasma frequency is Drude's, unscreened. All electrons are taken to have one mean free path λ, which isn't calculated. Correlations that make electrons heavier are left out."], "values": {"plasma_frequency_eV": 4.78, "rms_fermi_velocity_1e5_m_per_s": 5.42, "resistivity_times_mean_free_path_1e-16_ohm_m2": 12.0, "lowest_plasma_frequency_eV": 4.64, "highest_plasma_frequency_eV": 4.85, "resistivity_times_mean_free_path_along_best_axis_1e-16_ohm_m2": 11.7, "resistivity_times_mean_free_path_along_worst_axis_1e-16_ohm_m2": 12.6}, "structure": {"cell": {"a": 4.674, "c": 22.881}, "sites": [["Sc", "6c", 0, 0, 0.1234], ["Sc", "6c", 0, 0, 0.3737], ["Rh", "3a", 0, 0, 0], ["Pd", "3b", 0, 0, 0.5], ["Ga", "6c", 0, 0, 0.2493]], "relaxed_in": "r²SCAN", "starting_structure": "a calculated one from the Alexandria database"}, "ground_state": {"method": "r²SCAN", "program": "dft", "energy_above_hull_meV_per_atom": 38, "magnetic_order": "none"}, "notes_on_the_results": {"notes": ["The plasma frequency is 4.85 eV in the ab plane and 4.64 along c, with a root mean square of 4.78. On their own k-mesh, these sums have 0.54 states per eV and atom at the Fermi level.", "The resistivity times λ is 11.7 × 10⁻¹⁶ Ω m² in the ab plane and 12.6 along c, with a harmonic mean of 12.0."]}, "run_times": {"this_property": ["r²SCAN single point with band energies, 2 runs (8 atoms, 338 k-points): 12 s (bands at 58 k-points) and 21 s (bands at 144 k-points) on 4 vCPUs (AMD EPYC).", "r²SCAN single point with band energies, 3 runs (8 atoms, 338 k-points): from 12 s (bands at 396 k-points) to 14 s (bands at 320 k-points) on 16 vCPUs (AMD EPYC), summing to 39 s.", "BoltzTraP2, band interpolation and Boltzmann transport, 3 runs (8 atoms, 5 bands): from 5 s (58 irreducible k-points) to 5 s (396 irreducible k-points) on 4 vCPUs (AMD EPYC), summing to 15 s.", "Together these used 14 vCPU-minutes."]}}